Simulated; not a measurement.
{"material": "amorphous Zr₀.₈Y₀.₂O₁.₉ on Si", "family": "amorphous insulators on silicon, germanium and other cubic channels", "design": {"channel": "Si", "host": "Zr", "guest": "Y", "share": 0.2, "nitrogen": 0}, "what": "one periodic stack of amorphous Zr₀.₈Y₀.₂O₁.₉ and Si(001), with two interfaces", "formula": "Y8Zr32O92Si88", "method": "A stack is periodic, with two abrupt interfaces on Si(001), and has no native oxide, interlayer, hydrogen or fixed charge. The insulator has just enough extra anions to take the electrons of the faces' cut bonds. The insulator was melted and quenched between the faces by the learned potential PET-MAD, with every mass set to 25 u, under restraints that keep the channel whole, its back bonds free of anions, the anions apart and the film unpolarised. Then r²SCAN relaxed it for up to about eight steps at one k-point, with the channel's inner planes held, and lined up the two sides by the potentials at their atoms. The insulator's edges are medians over 6 cells of the glass alone, which PET-MAD quenched and r²SCAN relaxed. They are from PBE0 with 1/ε∞ of exact exchange, in one snapshot of PET-MAD's zero-point and 300 K vibrations. The channel's edges are HSE06's at r²SCAN's lattice, with the valence edge raised as spin–orbit coupling raises r²SCAN's. The code is our DFT code, but for the channel's lattice and spin–orbit shift and the glass's ε∞, which are VASP's.", "check_against_measurements": {"summary": "This method failed its check, against internal photoemission from one group on 12 channels and photoemission from seven groups on silicon. Between channels, a change in the insulator's conduction edge over the channel's valence edge was 0.68 eV off (root mean square), where 0.5 was allowed and predicting no change gives 0.70. A change of insulator was 0.69 eV off for electrons, against 0.64, and 0.87 for holes, against 0.92. Without silica, both were about twice as far off as predicting no change. Against internal photoemission, the conduction edges of insulators other than silica lay 0.5 eV too low on silicon, on average, and 0.5 eV too high on germanium. Barriers for holes were 0.7 eV too high on average, and Al₂O₃'s and HfO₂'s on silicon 0.9 to 2.3 eV too high. Nine of the alloy channels weren't compared, SiGe among them. The channel's gap, which the barrier for electrons subtracts, is unchecked, as are the density, the permittivity and the bonds.", "properties": {}}, "caveats": ["The potential feels no long-range field, and it sets where the ions near the interface end up, and so the interface's dipole. Melting eight pairs again in r²SCAN moved their mean barriers by up to 0.7 eV, and the standard errors leave that out.", "A stack has a gap if r²SCAN gives it over 0.3 eV at its one k-point. The others are averaged in, and the mean is unsound if they are the majority.", "By our own rule, a cell is partly crystallised if its cations' strongest Bragg peak is over half a perfect crystal's. Glassy ones have 0.15 to 0.4 of it, and some lie between.", "The hybrid's gaps of these glasses can miss those of real films by about 2 eV either way. Silica's is 9.9 eV against a measured 8.9 (Afanas'ev and Stesmans, 2000)."], "why_null": "On silicon, melts by this potential put the conduction edges of Al₂O₃, AlN and ZrO₂ 0.9 to 1.7 eV below those from internal photoemission, so such melts' barriers are left null where the cations are mostly Al or mostly Zr.", "against_photoemission": "This very pair wasn't compared. In the check's ZrO₂ on Si, the insulator's conduction edge over the channel's valence edge is 0.57 eV below the median of 3 series of measurements (whose values span 1.0 eV), and the barrier for holes is 0.30 eV above the median of 3 series of measurements (whose values span 0.6 eV). This design may miss by another amount.", "this_stack": {"electron_barrier_ev": null, "hole_barrier_ev": null, "r2scan_gap_at_one_k_point_ev": 1.119}, "mean_of_all_stacks": {"electron_barrier_ev": null, "hole_barrier_ev": null, "percent_with_a_gap": 100.0}, "partly_crystallised": false, "strongest_bragg_peak_of_the_cations": 0.414, "mean_atom_of_the_channel_faces": {"bonds_to_insulator_anions": 2.0, "bonds_to_insulator_cations": 0.0, "bonds_along_the_face": 0.0, "share_with_under_four_bonds": 0.0}, "largest_force_left_ev_angstrom": 0.063, "quench_ps": 14.7, "structure_from_learned_potential": {"lattice_angstrom": [[10.88, 0.0, 0.0], [0.0, 10.88, 0.0], [0.0, 0.0, 29.851]], "sites_fractional": [["Si", 0.9791, 0.9902, 0.4586], ["Si", 0.2758, 0.264, 0.46], ["Si", 0.0178, 0.5405, 0.4599], ["Si", 0.2253, 0.748, 0.4601], ["Si", 0.5231, 0.0257, 0.4552], ["Si", 0.7178, 0.25, 0.4552], ["Si", 0.4685, 0.4812, 0.4523], ["Si", 0.7708, 0.7684, 0.4597], ["Si", 0.1245, 0.3798, 0.418], ["Si", 0.3771, 0.1284, 0.4101], ["Si", 0.1209, 0.8831, 0.4115], ["Si", 0.3623, 0.6318, 0.4122], ["Si", 0.615, 0.3814, 0.4067], ["Si", 0.8721, 0.1369, 0.4147], ["Si", 0.626, 0.8738, 0.4134], ["Si", 0.8764, 0.6318, 0.4105], ["Si", 0.0026, 0.2548, 0.3682], ["Si", 0.2505, 0.0017, 0.3656], ["Si", 0.0009, 0.7548, 0.3643], ["Si", 0.2454, 0.4993, 0.3663], ["Si", 0.4986, 0.2495, 0.3625], ["Si", 0.7518, 0.0027, 0.3669], ["Si", 0.4987, 0.7497, 0.3669], ["Si", 0.7517, 0.5035, 0.3651], ["Si", 0.125, 0.125, 0.3189], ["Si", 0.375, 0.375, 0.3189], ["Si", 0.125, 0.625, 0.3189], ["Si", 0.375, 0.875, 0.3189], ["Si", 0.625, 0.125, 0.3189], ["Si", 0.875, 0.375, 0.3189], ["Si", 0.625, 0.625, 0.3189], ["Si", 0.875, 0.875, 0.3189], ["Si", 0.0, 0.0, 0.2733], ["Si", 0.25, 0.25, 0.2733], ["Si", 0.0, 0.5, 0.2733], ["Si", 0.25, 0.75, 0.2733], ["Si", 0.5, 0.0, 0.2733], ["Si", 0.75, 0.25, 0.2733], ["Si", 0.5, 0.5, 0.2733], ["Si", 0.75, 0.75, 0.2733], ["Si", 0.125, 0.375, 0.2278], ["Si", 0.375, 0.125, 0.2278], ["Si", 0.125, 0.875, 0.2278], ["Si", 0.375, 0.625, 0.2278], ["Si", 0.625, 0.375, 0.2278], ["Si", 0.875, 0.125, 0.2278], ["Si", 0.625, 0.875, 0.2278], ["Si", 0.875, 0.625, 0.2278], ["Si", 0.0, 0.25, 0.1822], ["Si", 0.25, 0.0, 0.1822], ["Si", 0.0, 0.75, 0.1822], ["Si", 0.25, 0.5, 0.1822], ["Si", 0.5, 0.25, 0.1822], ["Si", 0.75, 0.0, 0.1822], ["Si", 0.5, 0.75, 0.1822], ["Si", 0.75, 0.5, 0.1822], ["Si", 0.125, 0.125, 0.1367], ["Si", 0.375, 0.375, 0.1367], ["Si", 0.125, 0.625, 0.1367], ["Si", 0.375, 0.875, 0.1367], ["Si", 0.625, 0.125, 0.1367], ["Si", 0.875, 0.375, 0.1367], ["Si", 0.625, 0.625, 0.1367], ["Si", 0.875, 0.875, 0.1367], ["Si", 0.0002, 0.9975, 0.0899], ["Si", 0.2533, 0.2524, 0.0909], ["Si", 0.002, 0.4956, 0.0911], ["Si", 0.2542, 0.7507, 0.089], ["Si", 0.4995, 0.0006, 0.0912], ["Si", 0.7482, 0.256, 0.0888], ["Si", 0.4971, 0.4997, 0.0884], ["Si", 0.7565, 0.7487, 0.0923], ["Si", 0.1345, 0.3801, 0.0445], ["Si", 0.3768, 0.1281, 0.0448], ["Si", 0.1296, 0.8764, 0.0427], ["Si", 0.3776, 0.6267, 0.0401], ["Si", 0.6253, 0.3838, 0.0394], ["Si", 0.8783, 0.1288, 0.0451], ["Si", 0.6385, 0.8824, 0.0493], ["Si", 0.8771, 0.6199, 0.0465], ["Si", 0.019, 0.2423, 0.0021], ["Si", 0.2292, 0.0318, 0.9987], ["Si", 0.0195, 0.7242, 0.0027], ["Si", 0.2294, 0.5216, 0.9927], ["Si", 0.5191, 0.2308, 0.9976], ["Si", 0.7378, 0.0224, 0.9991], ["Si", 0.5322, 0.7474, 0.0048], ["Si", 0.732, 0.5373, 0.9948], ["O", 0.5271, 0.488, 0.9307], ["Zr", 0.2826, 0.8759, 0.7181], ["Zr", 0.8107, 0.0851, 0.634], ["O", 0.2427, 0.7024, 0.7449], ["Zr", 0.0228, 0.7387, 0.6342], ["Zr", 0.8897, 0.3797, 0.9016], ["O", 0.5286, 0.6584, 0.6006], ["O", 0.3008, 0.0334, 0.6709], ["O", 0.7884, 0.6462, 0.7813], ["Y", 0.1652, 0.1208, 0.9004], ["Zr", 0.413, 0.3974, 0.8917], ["O", 0.7177, 0.5117, 0.6695], ["O", 0.0381, 0.9642, 0.8933], ["O", 0.6284, 0.1307, 0.4696], ["O", 0.0099, 0.251, 0.8715], ["O", 0.7766, 0.23, 0.8863], ["O", 0.2562, 0.7333, 0.8384], ["O", 0.0394, 0.798, 0.5707], ["O", 0.6397, 0.656, 0.9818], ["Zr", 0.8853, 0.8683, 0.9076], ["Zr", 0.6907, 0.6749, 0.6316], ["O", 0.6164, 0.8549, 0.6484], ["Zr", 0.1232, 0.1069, 0.7569], ["Zr", 0.0885, 0.1672, 0.5487], ["O", 0.286, 0.0045, 0.9498], ["O", 0.5304, 0.0249, 0.8082], ["O", 0.4131, 0.7706, 0.6846], ["O", 0.7739, 0.4839, 0.8559], ["O", 0.2764, 0.8257, 0.5026], ["O", 0.4986, 0.3357, 0.673], ["Zr", 0.625, 0.0844, 0.753], ["O", 0.7676, 0.0859, 0.7054], ["O", 0.9915, 0.8109, 0.798], ["O", 0.3554, 0.5017, 0.5879], ["Zr", 0.3838, 0.3548, 0.7305], ["O", 0.1665, 0.2793, 0.599], ["Zr", 0.1834, 0.6234, 0.8947], ["O", 0.9324, 0.0587, 0.766], ["O", 0.5056, 0.2319, 0.7645], ["O", 0.2709, 0.7481, 0.9278], ["Zr", 0.1141, 0.0216, 0.6483], ["O", 0.0119, 0.0153, 0.5112], ["O", 0.8397, 0.7343, 0.6032], ["O", 0.3927, 0.8656, 0.5946], ["Y", 0.6372, 0.865, 0.8348], ["O", 0.0097, 0.2658, 0.7805], ["O", 0.2674, 0.2322, 0.7724], ["Zr", 0.5812, 0.8067, 0.7201], ["O", 0.0351, 0.7363, 0.8765], ["O", 0.5311, 0.549, 0.4948], ["O", 0.1502, 0.6031, 0.6497], ["O", 0.124, 0.6419, 0.4744], ["O", 0.7535, 0.1931, 0.7914], ["O", 0.5212, 0.5082, 0.8464], ["O", 0.8784, 0.8776, 0.4705], ["Zr", 0.3749, 0.1235, 0.8173], ["Zr", 0.8784, 0.8529, 0.547], ["O", 0.4754, 0.2509, 0.9451], ["O", 0.0549, 0.1754, 0.6947], ["Zr", 0.1331, 0.5515, 0.7175], ["O", 0.9854, 0.1424, 0.6123], ["O", 0.7831, 0.9798, 0.9499], ["O", 0.7793, 0.5004, 0.9443], ["Y", 0.8998, 0.8756, 0.7331], ["O", 0.1124, 0.6172, 0.9802], ["Zr", 0.4786, 0.9878, 0.6406], ["O", 0.0236, 0.4983, 0.8741], ["O", 0.2535, 0.4751, 0.7658], ["O", 0.5326, 0.3308, 0.5809], ["Y", 0.3306, 0.6872, 0.6235], ["O", 0.4809, 0.9991, 0.5065], ["O", 0.7524, 0.74, 0.5127], ["O", 0.5531, 0.992, 0.8939], ["O", 0.9568, 0.3145, 0.9609], ["Zr", 0.8341, 0.5582, 0.7238], ["O", 0.2858, 0.5059, 0.8541], ["Zr", 0.6151, 0.1535, 0.906], ["O", 0.9408, 0.7839, 0.9631], ["Zr", 0.3277, 0.9652, 0.5463], ["Y", 0.6333, 0.3799, 0.8029], ["O", 0.7813, 0.9931, 0.5722], ["Zr", 0.1282, 0.8744, 0.8371], ["Zr", 0.9206, 0.6336, 0.8279], ["O", 0.7721, 0.3939, 0.7488], ["O", 0.8044, 0.9829, 0.8555], ["Zr", 0.8747, 0.2399, 0.7329], ["O", 0.1054, 0.9462, 0.7196], ["O", 0.9334, 0.5145, 0.5031], ["O", 0.494, 0.7476, 0.7778], ["O", 0.3014, 0.9908, 0.8637], ["O", 0.9864, 0.4329, 0.7023], ["O", 0.1795, 0.0203, 0.5824], ["O", 0.5054, 0.9827, 0.7133], ["Zr", 0.3988, 0.8698, 0.9103], ["O", 0.7792, 0.7348, 0.8751], ["O", 0.5248, 0.7444, 0.8809], ["Zr", 0.5232, 0.5111, 0.5595], ["O", 0.2813, 0.9883, 0.7743], ["O", 0.2423, 0.3884, 0.6834], ["O", 0.4789, 0.8439, 0.9695], ["O", 0.7009, 0.4954, 0.5853], ["O", 0.6207, 0.1165, 0.6321], ["O", 0.0207, 0.5431, 0.7816], ["Zr", 0.032, 0.3283, 0.6445], ["Zr", 0.8541, 0.4, 0.5474], ["O", 0.7375, 0.7203, 0.6998], ["O", 0.9404, 0.9282, 0.6546], ["O", 0.0973, 0.067, 0.8243], ["O", 0.4234, 0.1025, 0.5857], ["O", 0.2829, 0.253, 0.8639], ["O", 0.5232, 0.2562, 0.8589], ["O", 0.765, 0.2487, 0.5874], ["O", 0.9503, 0.4389, 0.6032], ["O", 0.6323, 0.1297, 0.9826], ["O", 0.2641, 0.4755, 0.9417], ["O", 0.7005, 0.9036, 0.7627], ["O", 0.3799, 0.37, 0.4741], ["Y", 0.1352, 0.3776, 0.8206], ["O", 0.968, 0.2746, 0.5237], ["Zr", 0.3656, 0.6162, 0.7949], ["Zr", 0.6368, 0.5907, 0.8932], ["Zr", 0.9023, 0.1269, 0.8321], ["O", 0.2374, 0.1838, 0.5046], ["O", 0.9767, 0.6842, 0.7033], ["O", 0.1785, 0.8356, 0.6504], ["Zr", 0.6699, 0.3505, 0.6365], ["Y", 0.3531, 0.3169, 0.6181], ["O", 0.485, 0.485, 0.7602], ["Y", 0.6109, 0.1536, 0.5527], ["O", 0.8342, 0.2737, 0.6651], ["O", 0.1216, 0.1387, 0.9816], ["O", 0.7197, 0.3151, 0.5041]]}, "structure_after_r2scan": {"lattice_angstrom": [[10.88, 0.0, 0.0], [0.0, 10.88, 0.0], [0.0, 0.0, 29.851]], "sites_fractional": [["Si", 0.9767, 0.9842, 0.457], ["Si", 0.2725, 0.2626, 0.4583], ["Si", 0.015, 0.5344, 0.4586], ["Si", 0.2218, 0.7413, 0.458], ["Si", 0.519, 0.0218, 0.4539], ["Si", 0.714, 0.2445, 0.4543], ["Si", 0.4668, 0.4786, 0.4517], ["Si", 0.7682, 0.7645, 0.4574], ["Si", 0.1221, 0.3771, 0.417], ["Si", 0.3741, 0.1262, 0.4095], ["Si", 0.1192, 0.8796, 0.4106], ["Si", 0.3618, 0.629, 0.4116], ["Si", 0.6138, 0.3792, 0.4067], ["Si", 0.8709, 0.1345, 0.4147], ["Si", 0.6228, 0.8709, 0.4127], ["Si", 0.8746, 0.6276, 0.4098], ["Si", 0.001, 0.2525, 0.3675], ["Si", 0.2488, 0.9995, 0.3649], ["Si", 0.9987, 0.752, 0.3638], ["Si", 0.2445, 0.4973, 0.3658], ["Si", 0.4972, 0.2479, 0.3623], ["Si", 0.7504, 0.0009, 0.3666], ["Si", 0.497, 0.7474, 0.3661], ["Si", 0.7499, 0.501, 0.3645], ["Si", 0.125, 0.125, 0.3189], ["Si", 0.375, 0.375, 0.3189], ["Si", 0.125, 0.625, 0.3189], ["Si", 0.375, 0.875, 0.3189], ["Si", 0.625, 0.125, 0.3189], ["Si", 0.875, 0.375, 0.3189], ["Si", 0.625, 0.625, 0.3189], ["Si", 0.875, 0.875, 0.3189], ["Si", 0.0, 0.0, 0.2733], ["Si", 0.25, 0.25, 0.2733], ["Si", 0.0, 0.5, 0.2733], ["Si", 0.25, 0.75, 0.2733], ["Si", 0.5, 0.0, 0.2733], ["Si", 0.75, 0.25, 0.2733], ["Si", 0.5, 0.5, 0.2733], ["Si", 0.75, 0.75, 0.2733], ["Si", 0.125, 0.375, 0.2278], ["Si", 0.375, 0.125, 0.2278], ["Si", 0.125, 0.875, 0.2278], ["Si", 0.375, 0.625, 0.2278], ["Si", 0.625, 0.375, 0.2278], ["Si", 0.875, 0.125, 0.2278], ["Si", 0.625, 0.875, 0.2278], ["Si", 0.875, 0.625, 0.2278], ["Si", 0.0, 0.25, 0.1822], ["Si", 0.25, 0.0, 0.1822], ["Si", 0.0, 0.75, 0.1822], ["Si", 0.25, 0.5, 0.1822], ["Si", 0.5, 0.25, 0.1822], ["Si", 0.75, 0.0, 0.1822], ["Si", 0.5, 0.75, 0.1822], ["Si", 0.75, 0.5, 0.1822], ["Si", 0.125, 0.125, 0.1367], ["Si", 0.375, 0.375, 0.1367], ["Si", 0.125, 0.625, 0.1367], ["Si", 0.375, 0.875, 0.1367], ["Si", 0.625, 0.125, 0.1367], ["Si", 0.875, 0.375, 0.1367], ["Si", 0.625, 0.625, 0.1367], ["Si", 0.875, 0.875, 0.1367], ["Si", 0.0017, 0.9954, 0.0901], ["Si", 0.2545, 0.2505, 0.091], ["Si", 0.0031, 0.4934, 0.0914], ["Si", 0.2548, 0.7487, 0.089], ["Si", 0.5016, 0.9981, 0.0912], ["Si", 0.7498, 0.2528, 0.0888], ["Si", 0.4981, 0.4972, 0.0887], ["Si", 0.7577, 0.7466, 0.0923], ["Si", 0.1335, 0.3757, 0.0444], ["Si", 0.377, 0.124, 0.0448], ["Si", 0.1289, 0.8727, 0.0424], ["Si", 0.3768, 0.6218, 0.0404], ["Si", 0.6252, 0.3787, 0.0397], ["Si", 0.8785, 0.1239, 0.0448], ["Si", 0.6382, 0.8774, 0.0487], ["Si", 0.8768, 0.615, 0.0466], ["Si", 0.0206, 0.2359, 0.0022], ["Si", 0.231, 0.0264, 0.9988], ["Si", 0.0182, 0.7197, 0.003], ["Si", 0.2275, 0.5172, 0.9932], ["Si", 0.5195, 0.2254, 0.9978], ["Si", 0.7382, 0.0166, 0.9989], ["Si", 0.5327, 0.739, 0.0051], ["Si", 0.7318, 0.5294, 0.9951], ["O", 0.5191, 0.4829, 0.9323], ["Zr", 0.2796, 0.8636, 0.7178], ["Zr", 0.8078, 0.0707, 0.6333], ["O", 0.2392, 0.6854, 0.7418], ["Zr", 0.0192, 0.723, 0.6329], ["Zr", 0.8891, 0.3672, 0.9012], ["O", 0.5252, 0.6386, 0.6027], ["O", 0.298, 0.0164, 0.67], ["O", 0.7792, 0.6326, 0.782], ["Y", 0.161, 0.106, 0.9005], ["Zr", 0.4135, 0.3847, 0.8924], ["O", 0.7195, 0.495, 0.6692], ["O", 0.0368, 0.9474, 0.8951], ["O", 0.6263, 0.1241, 0.4687], ["O", 0.0067, 0.236, 0.8709], ["O", 0.7719, 0.2219, 0.8849], ["O", 0.2411, 0.7124, 0.8345], ["O", 0.0361, 0.7853, 0.5699], ["O", 0.6403, 0.6485, 0.9816], ["Zr", 0.8808, 0.856, 0.908], ["Zr", 0.6897, 0.6582, 0.6317], ["O", 0.6157, 0.839, 0.6477], ["Zr", 0.1191, 0.0909, 0.7569], ["Zr", 0.0861, 0.1564, 0.5476], ["O", 0.2871, 0.9967, 0.9497], ["O", 0.5263, 0.0083, 0.8069], ["O", 0.4099, 0.7628, 0.6826], ["O", 0.7781, 0.4752, 0.856], ["O", 0.2748, 0.8159, 0.5009], ["O", 0.4963, 0.3211, 0.6734], ["Zr", 0.622, 0.0698, 0.7523], ["O", 0.7637, 0.0726, 0.7048], ["O", 0.9852, 0.7981, 0.7979], ["O", 0.352, 0.4862, 0.5878], ["Zr", 0.3792, 0.3392, 0.7308], ["O", 0.1639, 0.2659, 0.5989], ["Zr", 0.1795, 0.6073, 0.894], ["O", 0.9286, 0.0452, 0.7648], ["O", 0.5025, 0.2169, 0.7643], ["O", 0.2637, 0.7424, 0.9224], ["Zr", 0.1109, 0.0066, 0.6473], ["O", 0.0146, 0.0066, 0.5093], ["O", 0.8362, 0.72, 0.602], ["O", 0.391, 0.8478, 0.5932], ["Y", 0.6351, 0.8513, 0.8342], ["O", 0.0065, 0.2504, 0.7806], ["O", 0.2634, 0.2174, 0.7731], ["Zr", 0.578, 0.7927, 0.7194], ["O", 0.0262, 0.7199, 0.8769], ["O", 0.527, 0.5433, 0.4954], ["O", 0.145, 0.5865, 0.6483], ["O", 0.1209, 0.6359, 0.4732], ["O", 0.75, 0.1782, 0.7907], ["O", 0.5275, 0.4871, 0.8487], ["O", 0.8747, 0.8737, 0.4691], ["Zr", 0.3734, 0.109, 0.8178], ["Zr", 0.875, 0.84, 0.5458], ["O", 0.4769, 0.2432, 0.9449], ["O", 0.0548, 0.1594, 0.6941], ["Zr", 0.1265, 0.5353, 0.7159], ["O", 0.9829, 0.1286, 0.6112], ["O", 0.7792, 0.9756, 0.9488], ["O", 0.7759, 0.4889, 0.9444], ["Y", 0.897, 0.8613, 0.7326], ["O", 0.1122, 0.6142, 0.9798], ["Zr", 0.4761, 0.9698, 0.6398], ["O", 0.0245, 0.4823, 0.8726], ["O", 0.2433, 0.4597, 0.7651], ["O", 0.5294, 0.3156, 0.5808], ["Y", 0.3269, 0.6714, 0.6233], ["O", 0.4754, 0.9928, 0.505], ["O", 0.7504, 0.7312, 0.5102], ["O", 0.5507, 0.9801, 0.8925], ["O", 0.9588, 0.3048, 0.96], ["Zr", 0.8316, 0.5443, 0.7256], ["O", 0.2866, 0.4908, 0.8538], ["Zr", 0.6154, 0.1396, 0.9065], ["O", 0.934, 0.776, 0.9641], ["Zr", 0.326, 0.9504, 0.5458], ["Y", 0.6302, 0.3621, 0.8031], ["O", 0.7787, 0.9801, 0.5711], ["Zr", 0.1195, 0.8574, 0.8382], ["Zr", 0.913, 0.6164, 0.8284], ["O", 0.7677, 0.3786, 0.7485], ["O", 0.8026, 0.9705, 0.8549], ["Zr", 0.8722, 0.226, 0.7324], ["O", 0.1021, 0.9306, 0.7191], ["O", 0.9332, 0.5033, 0.5022], ["O", 0.4835, 0.7332, 0.7751], ["O", 0.2968, 0.9759, 0.8626], ["O", 0.9828, 0.4146, 0.702], ["O", 0.1777, 0.0087, 0.5813], ["O", 0.5045, 0.9699, 0.7119], ["Zr", 0.398, 0.8608, 0.9102], ["O", 0.7732, 0.7241, 0.8754], ["O", 0.5196, 0.7317, 0.8794], ["Zr", 0.5199, 0.4958, 0.5593], ["O", 0.2789, 0.9767, 0.7732], ["O", 0.2412, 0.3748, 0.6827], ["O", 0.4761, 0.8303, 0.9686], ["O", 0.6982, 0.4813, 0.585], ["O", 0.6187, 0.1005, 0.631], ["O", 0.006, 0.5309, 0.7793], ["Zr", 0.0281, 0.3132, 0.6439], ["Zr", 0.8515, 0.3886, 0.5463], ["O", 0.7331, 0.7033, 0.6999], ["O", 0.9364, 0.9151, 0.6539], ["O", 0.0898, 0.049, 0.8243], ["O", 0.4219, 0.0851, 0.5854], ["O", 0.2788, 0.2385, 0.8642], ["O", 0.5193, 0.2376, 0.8588], ["O", 0.7618, 0.2359, 0.5868], ["O", 0.9474, 0.4242, 0.6026], ["O", 0.6325, 0.1242, 0.9828], ["O", 0.2609, 0.4692, 0.942], ["O", 0.697, 0.8891, 0.7619], ["O", 0.377, 0.3675, 0.4726], ["Y", 0.1355, 0.3592, 0.821], ["O", 0.9625, 0.2609, 0.5226], ["Zr", 0.3535, 0.6043, 0.7923], ["Zr", 0.6336, 0.5792, 0.8942], ["Zr", 0.8987, 0.1145, 0.831], ["O", 0.2308, 0.1856, 0.5031], ["O", 0.9719, 0.6689, 0.7017], ["O", 0.1735, 0.8202, 0.6492], ["Zr", 0.6677, 0.3355, 0.6364], ["Y", 0.3502, 0.3022, 0.6182], ["O", 0.4769, 0.4682, 0.7619], ["Y", 0.6087, 0.139, 0.5526], ["O", 0.8321, 0.2576, 0.6644], ["O", 0.1238, 0.1328, 0.9812], ["O", 0.7155, 0.3089, 0.5034]]}, "definitions": "The barrier for holes is the channel's valence edge less the insulator's, and that for electrons is the insulator's conduction edge less the channel's. By our own rule, the glass's valence edge passes over one filled level for every 20 anions, which in oxides usually puts it 0.2 to 0.7 eV under the highest, and with nitrogen can put it further. Its conduction edge passes over up to as many empty levels that are spread over fewer than ten atoms.", "run_times": ["r²SCAN and HSE06 on the channel's crystal in our DFT code (8 atoms): 26 s on 16 vCPUs (Intel Xeon).", "melt, quench and vibrations of the glass with PET-MAD, 6 runs (87 atoms): 726 to 2,023 s each on 4 vCPUs (AMD EPYC, Intel Xeon).", "r²SCAN relaxation of the glass in our DFT code, 6 runs (87 atoms): 100 to 357 s each on 16 vCPUs (AMD EPYC, Intel Xeon).", "levels of the glass in our DFT code, once with HSE06 and twice with dielectric-dependent PBE0, 6 runs (87 atoms): 132 to 382 s each on 16 vCPUs (AMD EPYC).", "melt and quench of the insulator on the channel with PET-MAD, 10 runs (220 atoms): 819 to 1,612 s each on 16 vCPUs (AMD EPYC, Intel Xeon).", "r²SCAN relaxation of the stack in our DFT code, 10 runs (220 atoms): 90 to 190 s each on 16 vCPUs (AMD EPYC, Intel Xeon)."]}